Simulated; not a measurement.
{"material": "amorphous Co₄₄Fe₄₃B₁₃", "nominal_atomic_percent": {"B": 13.0, "Co": 44.0, "Fe": 43.0}, "how_its_cells_were_made": "The learned potential PET-OMat-S 1.0 cooled 4 melts of about 100 atoms (starting temperature 2700 to 3000 K) at 74 to 82 K/ps, with its pressure corrected to DFT's, to 45% of their starting temperature, and then to 300 K in a few ps. VASP, in r²SCAN at one k-point, with collinear spin from a ferromagnetic start, then relaxed each glass's atoms and volume at 0 K. So fast a quench leaves more disorder than a real glass has, and the composition may really crystallise or unmix.", "cell": "Number 3 of 4. One cell's values scatter about the glass's.", "atoms_in_the_cell": {"B": 13, "Co": 43, "Fe": 42}, "structure": {"method": "A learned potential's quench, relaxed in r²SCAN by VASP.", "cubic_cell_side_angstrom": 10.143, "positions_angstrom": {"B": [[5.46, 8.6, 1.68], [8.18, 1.99, 4.14], [7.27, 9.18, 5.09], [4.99, 6.33, 6.9], [9.99, 7.03, 6.1], [7.22, 2.58, 8.91], [0.81, 2.92, 3.23], [3.57, 4.21, 4.63], [1.96, 0.77, 9.06], [9.52, 4.27, 8.17], [7.12, 7.7, 4.07], [6.02, 7.15, 0.84], [1.66, 0.26, 5.23]], "Co": [[2.66, 8.6, 6.08], [3.3, 5.77, 3.35], [1.53, 4.48, 4.48], [1.64, 5.51, 1.33], [1.73, 9.33, 0.66], [9.15, 5.03, 0.6], [0.01, 4.79, 2.72], [5.68, 9.3, 3.51], [4.65, 0.14, 7.0], [0.34, 1.03, 0.19], [8.48, 0.63, 5.97], [7.73, 4.11, 3.0], [5.58, 0.43, 1.31], [9.83, 9.84, 2.12], [5.73, 1.19, 9.34], [0.37, 7.18, 9.84], [9.31, 9.1, 10.13], [0.31, 9.07, 6.01], [2.74, 3.54, 6.38], [6.51, 5.15, 1.06], [2.42, 0.74, 7.02], [6.47, 2.03, 3.01], [8.08, 7.55, 5.95], [8.1, 4.94, 6.52], [0.1, 0.66, 8.01], [9.18, 8.41, 4.01], [1.49, 6.86, 7.29], [5.24, 4.25, 3.36], [4.23, 8.09, 0.3], [3.69, 0.12, 4.77], [4.22, 5.57, 1.18], [6.1, 0.72, 5.16], [3.35, 6.05, 5.78], [3.57, 9.62, 2.21], [0.57, 4.74, 6.59], [5.37, 3.67, 9.23], [1.23, 6.89, 4.5], [2.66, 6.69, 9.62], [5.3, 6.17, 9.23], [6.76, 9.42, 7.22], [7.96, 6.39, 2.57], [4.2, 1.58, 3.02], [3.01, 4.0, 10.07]], "Fe": [[6.79, 6.93, 7.7], [1.3, 2.76, 8.48], [9.0, 8.59, 7.9], [7.19, 2.97, 0.82], [8.67, 2.7, 7.21], [1.65, 1.19, 2.33], [2.8, 3.58, 2.49], [3.4, 5.12, 7.99], [6.23, 5.83, 5.08], [1.48, 9.11, 3.55], [10.1, 7.33, 2.06], [7.85, 0.16, 3.39], [1.01, 5.02, 9.14], [8.04, 0.68, 8.63], [7.46, 4.69, 8.86], [9.19, 2.83, 9.63], [9.18, 2.31, 2.23], [5.5, 4.37, 6.98], [10.13, 0.98, 4.14], [5.4, 8.1, 5.68], [2.5, 7.49, 1.9], [4.68, 2.58, 5.26], [4.03, 7.85, 7.86], [3.08, 1.62, 0.48], [1.53, 8.91, 8.43], [6.45, 8.91, 9.57], [4.88, 3.11, 1.32], [7.56, 8.54, 1.82], [3.63, 7.93, 4.07], [5.56, 6.82, 2.91], [2.32, 2.11, 4.5], [7.0, 3.33, 5.15], [7.97, 6.97, 10.07], [9.48, 3.39, 4.76], [3.79, 9.92, 9.16], [9.27, 6.27, 8.04], [3.78, 2.33, 8.15], [7.9, 0.68, 0.89], [6.31, 2.0, 7.15], [9.1, 5.86, 4.54], [0.94, 3.24, 0.96], [0.64, 2.03, 6.18]]}}, "density": {"method": "The volume that VASP's r²SCAN gave after the learned potential's quench.", "known_error": "Against 31 measured amorphous metals it was 3% high on average, and its root-mean-square error in a change was 9%.", "g_per_cm3": 7.99}}